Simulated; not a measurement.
{"series": "Ta(cyclo[CCHCHCHCH])* → Ta* + cyclo[CCHCHCHCH]*, on the clean faces of conductors", "what_changes": "the face", "about": "These values are gathered from the members' own records, and the series may have further members that aren't given here. A pair of members is compared in the methods that have both. The methods disagree on it if two put it in opposite orders, each by more than any stated margin, and it's otherwise too close to tell if one is within that margin. Signs are counted likewise. A percentage is null where the mean size is within the margin. Agreement between methods doesn't show that they're right.", "quantities": [{"quantity": "the reaction's energy, in eV", "methods_and_checks": ["Plane-wave PAW DFT. rev-vdW-DF2 made the structures and vibrations, from starts that learned potentials proposed, and r²SCAN+rVV10, optB88-vdW and RPBE are single points on those structures. optB88-vdW is close kin to rev-vdW-DF2, so their agreement shows little, and RPBE has no dispersion, so it binds large fragments too weakly. A star marks what is adsorbed. Each fragment is alone in its cell on a clean face, where a film that grows is crowded and rough. Energies are electronic, with no zero-point energy unless they say so. Against 9 binding energies of H, O and small molecules on Ru, Rh and Ir, derived from measurements, the mean absolute error was 0.33 eV (29% of the mean size) in rev-vdW-DF2, 0.49 (43%) in r²SCAN+rVV10, 0.33 (29%) in optB88-vdW and 0.29 (25%) in RPBE. In rev-vdW-DF2, all of them were too strong. RPBE's error is mostly that of NH₃ and two alkanes, which it binds too weakly or not at all. In rev-vdW-DF2, 7 differences between them of over 0.2 eV (0.61 on average) were 25% off, and 100% had the right sign. So rev-vdW-DF2 missed our pass mark (0.2 eV and 25%, with differences under 50% off and 85% right in sign). Trends between faces are barely tested. No measured case had a halogen, a precursor or a large ligand, or was on Mo or a compound. In all 26 whole reactions that were checked against tabulated enthalpies (of metal halides, carbonyls and RuO₄), all four methods put the way from the gaseous precursor to the film too far uphill, by a mean 1.6 to 1.9 eV a molecule (47% to 57% of the mean size). Their spread doesn't show this error, and how it's shared among the steps is unknown."], "members": [{"member": "Al₃Ta(110)", "rev-vdW-DF2": 2.19, "r²SCAN+rVV10": 2.48, "optB88-vdW": 2.08, "RPBE": 2.1}, {"member": "TaSi₂(10-12)", "rev-vdW-DF2": 2.03, "r²SCAN+rVV10": 2.14, "optB88-vdW": 1.98, "RPBE": 2.11}, {"member": "ε-TaN(10-11)", "rev-vdW-DF2": 0.98, "r²SCAN+rVV10": 1.06, "optB88-vdW": 0.93, "RPBE": 1.26}], "agreement": {"margin": 0.05, "all methods but RPBE": {"on_each_member's_sign": {"agree": 3, "disagree": 0}, "on_each_pair's_order": {"agree": 3, "disagree": 0}}, "all methods": {"on_each_member's_sign": {"agree": 3, "disagree": 0}, "on_each_pair's_order": {"agree": 2, "disagree": 0, "too_close_to_tell": 1}}, "r²SCAN+rVV10 against rev-vdW-DF2": {"on_each_member's_sign": {"agree": 3, "disagree": 0}, "on_each_pair's_order": {"agree": 3, "disagree": 0}, "mean_difference": 0.16, "mean_absolute_difference_as_percent_of_the_mean_size": 9.2, "mean_absolute_difference_in_changes_between_members_as_percent_of_their_mean_size": 17.4}, "optB88-vdW against rev-vdW-DF2": {"on_each_member's_sign": {"agree": 3, "disagree": 0}, "on_each_pair's_order": {"agree": 3, "disagree": 0}, "mean_difference": -0.07, "mean_absolute_difference_as_percent_of_the_mean_size": 4.0, "mean_absolute_difference_in_changes_between_members_as_percent_of_their_mean_size": 5.0}, "RPBE against rev-vdW-DF2": {"on_each_member's_sign": {"agree": 3, "disagree": 0}, "on_each_pair's_order": {"agree": 2, "disagree": 0, "too_close_to_tell": 1}, "mean_difference": 0.09, "mean_absolute_difference_as_percent_of_the_mean_size": 8.7, "mean_absolute_difference_in_changes_between_members_as_percent_of_their_mean_size": 30.6}}}, {"quantity": "the barrier, as the rise from the reactants to the highest of them, the top and the products, in eV", "methods_and_checks": ["Plane-wave PAW DFT. rev-vdW-DF2 made the structures and vibrations, from starts that learned potentials proposed, and r²SCAN+rVV10, optB88-vdW and RPBE are single points on those structures. optB88-vdW is close kin to rev-vdW-DF2, so their agreement shows little, and RPBE has no dispersion, so it binds large fragments too weakly. A star marks what is adsorbed. Each fragment is alone in its cell on a clean face, where a film that grows is crowded and rough. Energies are electronic, with no zero-point energy unless they say so. Against 15 barriers of small molecules on Ru, Rh, Ir and NiAl, derived from measurements (three are those of functionals that match molecular beams, one of them RPBE), the mean absolute error was 0.41 eV (46% of the mean size) in rev-vdW-DF2, 0.50 (55%) in r²SCAN+rVV10, 0.35 (39%) in optB88-vdW and 0.16 (18%) in RPBE. On average rev-vdW-DF2 put the 7 from the gas 0.56 eV (77%) too low, the 5 splittings on the surface 0.29 eV (31%) too low and the 3 recombinations 0.28 eV (22%) too high. In rev-vdW-DF2, 29 differences between them of over 0.2 eV (0.87 on average) were 58% off, and 86% had the right sign. So rev-vdW-DF2 missed our pass mark (0.2 eV and 25%, with differences under 50% off and 85% right in sign). RPBE met it. Trends between faces are barely tested. No measured case had a halogen, a precursor or a large ligand, or was on Mo or a silicide. In all 26 whole reactions that were checked against tabulated enthalpies (of metal halides, carbonyls and RuO₄), all four methods put the way from the gaseous precursor to the film too far uphill, by a mean 1.6 to 1.9 eV a molecule (47% to 57% of the mean size). Their spread doesn't show this error, and how it's shared among the steps is unknown."], "members": [{"member": "Al₃Ta(110)", "note": "On the lowest proposed path DFT couldn't converge this step's saddle, so the barrier is only an estimate, which may be too high or too low.", "rev-vdW-DF2": 2.57, "r²SCAN+rVV10": 2.87, "optB88-vdW": 2.44, "RPBE": 2.5}, {"member": "TaSi₂(10-12)", "rev-vdW-DF2": 3.09, "r²SCAN+rVV10": 3.4, "optB88-vdW": 2.98, "RPBE": 3.11}, {"member": "ε-TaN(10-11)", "rev-vdW-DF2": 2.51, "r²SCAN+rVV10": 2.64, "optB88-vdW": 2.4, "RPBE": 2.61}], "agreement": {"margin": 0.05, "all methods but RPBE": {"on_each_member's_sign": {"agree": 3, "disagree": 0}, "on_each_pair's_order": {"agree": 2, "disagree": 0, "too_close_to_tell": 1}}, "all methods": {"on_each_member's_sign": {"agree": 3, "disagree": 0}, "on_each_pair's_order": {"agree": 2, "disagree": 1}}, "r²SCAN+rVV10 against rev-vdW-DF2": {"on_each_member's_sign": {"agree": 3, "disagree": 0}, "on_each_pair's_order": {"agree": 3, "disagree": 0}, "mean_difference": 0.247, "mean_absolute_difference_as_percent_of_the_mean_size": 9.1, "mean_absolute_difference_in_changes_between_members_as_percent_of_their_mean_size": 31.0}, "optB88-vdW against rev-vdW-DF2": {"on_each_member's_sign": {"agree": 3, "disagree": 0}, "on_each_pair's_order": {"agree": 2, "disagree": 0, "too_close_to_tell": 1}, "mean_difference": -0.117, "mean_absolute_difference_as_percent_of_the_mean_size": 4.3, "mean_absolute_difference_in_changes_between_members_as_percent_of_their_mean_size": 3.4}, "RPBE against rev-vdW-DF2": {"on_each_member's_sign": {"agree": 3, "disagree": 0}, "on_each_pair's_order": {"agree": 2, "disagree": 1}, "mean_difference": 0.0167, "mean_absolute_difference_as_percent_of_the_mean_size": 2.3, "mean_absolute_difference_in_changes_between_members_as_percent_of_their_mean_size": 29.3}}}]}